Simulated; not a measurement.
{"formula": "Hf2MoIr", "space_group": "Fm-3m", "property": "optical response and colour of a metal", "method": {"name": "r²SCAN", "program": "dft", "known_error": "In our tests on 21 metals, its reflectance near 633 nm missed the measured one by 4 percentage points in the median, but by 19 to 28 in copper, TiN and AuAl₂, and in an earlier test by 38 in VN."}, "notes": ["The spectrum is that of independent particles, without local fields or spin–orbit coupling. The free electrons' damping isn't calculated, but taken as 0.1 eV. The transitions between bands are smeared by 0.1 eV, and their lifetimes, which would smooth peaks and dips, are left out.", "A reflectance is a flat surface's at normal incidence, and the colour is that of its mirror reflection in daylight. They and ε are means over polarisations. The film is free-standing and has that mean ε, and the sunlight is AM1.5G. The sphere is far smaller than the wavelength, and a value for a range is a mean over photon energy. The dip is the lowest clear local minimum from 390 to 750 nm, and its place is only rough.", "These are the figures of the magnetic order that is given, and can change much with that order. The plasma energy and colour can be far off if the moments are false.", "The lowest plasmon is taken as the first energy at which ε₁ rises through zero with an ε₂ under 2, or under 5 if that zero is sharp. The strongest peak of energy loss can lie far higher. Over 8 eV ε₁ often grazes zero, so the plasmon can be many eV wide, and another zero could have counted. Its energy hasn't been tested against measurement."], "caution": "The crystal's structure or ground state is in some doubt; see the notes after the results.", "values": {"unscreened_plasma_energy_of_free_electrons_eV": 5.47, "lowest_plasmon_eV": 14.29, "interband_onset_eV": null, "reflectance_percent": {"450 nm": 47, "550 nm": 50, "633 nm": 54, "650 nm": 54}, "permittivity_at_633_nm": {"ε1": 5.9, "ε2": 25}, "dip_in_reflectance": {"wavelength_nm": 510, "reflectance_percent": 47}, "interband_ε2": {"0.5 eV": 45, "0.75 eV": 30, "1 eV": 19, "1.25 eV": 14, "1.5 eV": 17, "2 eV": 23, "3 eV": 23, "5 eV": 10}, "colour_CIELAB": {"L*": 76, "a*": 3, "b*": 2, "C*": 4}, "sunlight_absorbed_by_an_opaque_piece_percent": 44, "daylight_through_a_10_nm_film_percent": 22, "absorption_of_a_small_sphere_in_water_um2_per_um3": {"400 to 700 nm": 10, "700 to 1350 nm": 6.2}, "mean_interband_ε2_from_800_to_2500_nm": 23}, "structure": {"cell": {"a": 6.537}, "sites": [["Hf", "8c", 0.25, 0.25, 0.25], ["Mo", "4a", 0, 0, 0], ["Ir", "4b", 0.5, 0.5, 0.5]], "relaxed_in": "r²SCAN", "starting_structure": "a calculated one from the Materials Project"}, "ground_state": {"method": "r²SCAN", "program": "dft", "energy_above_hull_meV_per_atom": 12, "magnetic_order": "ferromagnetic", "kind_of_order_is_decided_in_this_method": false}, "notes_on_the_results": {"notes": ["The mean ε₁ first rises through zero at 1.27 eV, but with an ε₂ of 16 that is too damped to count as a plasmon. The lowest zero that is sharp, or has little loss, is the plasmon at 14.29 eV.", "Up to 8 eV, the mean ε₂ of the transitions between bands has local peaks of 25 at 1.9 eV and 25 at 3.2 eV. It is already over 1 at 0.3 eV, the lowest energy that is looked at, so no onset is given. A clear window, in which it stays under 1 just above the plasmon, is looked for only where the plasmon lies under 5 eV.", "Between 0.5 and 5 eV, a small sphere of it in water absorbs with its most prominent peak at 1.24 eV, where its cross-section for each volume is 8.2 μm² per μm³ and ε is −1.3 + 16i. By 5 eV that cross-section has risen further, to 50. The sphere's plasmon needs ε₁ near −3.5 and a small ε₂.", "The remaining notes are on the crystal's structure and ground state.", "The magnetic order is undecided, since the lowest states are too close to rank with confidence. DFT often gives a metal weak moments that the real one lacks, so this one's may not be real."]}, "run_times": {"this_property": ["r²SCAN single point with independent-particle optics (4 atoms, 15×15×15 k-mesh, 42 empty bands, spin-polarised): 7.7 min on 4 vCPUs (AMD EPYC)."]}}